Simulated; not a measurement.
{"formula": "WNi6Ga", "space_group": "P4/mmm", "property": "surface energy and work function", "of": {"face": "(0 0 1)", "terminations": ["2 Ni, with WNi at 1.77 Å beneath it as cut", "NiGa, with 2 Ni at 1.79 Å beneath it as cut"]}, "method": {"name": "r²SCAN on a slab", "program": "dft", "known_error": "In our r²SCAN tests, work functions were 0.2 eV too low on average and up to 0.7 (37 faces of 16 crystals), and five elements' mean surface energies within 21% of measurement; compounds' are untested."}, "notes": ["The slab has no spin, so any moment that Ni would take up at the face is left out.", "The surface stress is rough: in our test on one face of a metal, it went from 0.8 to 1.9 N/m with the mesh and the thickness.", "The cut breaks 31.4 Ni–Ga (2.53 Å) and 31.4 Ni–Ni (2.53 Å) bonds per nm², for the two new faces together.", "The slab's two sides differ, so its energy and stress are their means, and any pair of numbers is in the order of the terminations.", "The slab is bare and stoichiometric. A learned potential (PET-OMat) chose its cut and starting positions, from which r²SCAN relaxed it, with its middle held. A reconstruction may have been missed, and no other thickness was tried.", "The values leave out spin–orbit coupling."], "values": {"mean_surface_energy_J_per_m2": 2.13, "work_function_eV": [4.78, 4.66], "mean_tensile_surface_stress_averaged_over_directions_N_per_m": 2.4, "outer_atoms_move_out_from_slab_middle_A": [{"Ni": -0.06}, {"Ni": -0.07, "Ga": 0.08}]}, "structure": {"cell": {"a": 3.569, "c": 7.118}, "sites": [["W", "1a", 0, 0, 0], ["Ni", "1c", 0.5, 0.5, 0], ["Ni", "1d", 0.5, 0.5, 0.5], ["Ni", "4i", 0, 0.5, 0.2485], ["Ga", "1b", 0, 0, 0.5]], "relaxed_in": "r²SCAN", "starting_structure": "a calculated one from the Open Quantum Materials Database", "slab": {"atoms": 16, "thickness_A": 14.2, "surface_cell": {"a": 3.57, "b": 3.57, "gamma": 90.0}}}, "ground_state": {"method": "r²SCAN", "program": "dft", "energy_above_hull_meV_per_atom": 20, "magnetic_order": "none"}, "run_times": {"this_property": ["The learned potential PET-OMat, first guess at the structure, which DFT may not use (8 atoms): 7 s on 4 vCPUs (AMD EPYC).", "The learned potential PET-OMat, screening and relaxations of candidate slabs, 3 runs (at most 112 atoms): from 20 s (1 face) to 2.5 min (13 faces) on 16 vCPUs (AMD EPYC), summing to 3.4 min.", "r²SCAN relaxation in a fixed cell, 4 runs (cell with vacuum, 4 steps): from 23 s (16 atoms, 121 k-points) to 3.7 min (64 atoms, 30 k-points) on 16 vCPUs (Intel Xeon), summing to 7.0 min.", "r²SCAN single point, 4 runs: from 24 s (8 atoms, 2,560 k-points) to 53 s (8 atoms, 2,352 k-points) on 4 vCPUs (AMD EPYC), summing to 2.6 min.", "r²SCAN single point, 4 runs: from 49 s (32 atoms, 112 k-points, cell with vacuum) to 1.9 min (64 atoms, 56 k-points, cell with vacuum) on 16 vCPUs, summing to 5.1 min.", "Together these used 4.3 vCPU-hours.", "These runs were for 4 cuts of its faces together."]}}